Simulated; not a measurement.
{"formula": "Ca2MnWO6", "space_group": "P2_1/c", "property": "surface energy and band edges", "of": {"face": "(0 1 0)", "termination": "O, with O at 0.54 Å beneath it as cut"}, "method": {"name": "r²SCAN+U (U = 1.7 eV on Mn and 3 eV on W) on a slab, with HSE06 for the band edges that are marked so", "program": "dft", "known_error": "Magnets with a gap are untested, and on ten faces of other crystals ionisation energies were on average 0.8 eV too low in r²SCAN and 0.4 eV off in HSE06, and up to 1.7 and 1.1 too low. No slab in those tests had a U."}, "notes": ["The slab was started in the crystal's magnetic order, and no other was tried at the face.", "The band edges are the crystal's own, and leave out the face's states in the gap.", "The moments are sizes, for each element's outermost atoms, however deep those lie. Each is within a sphere whose radius is about 0.4 of its atom's shortest bond, so a change in that bond at the face changes the value by that alone.", "The cut isn't flat, but goes round some atoms.", "The cut breaks 18.8 Ca–O (2.35 to 2.81 Å) and 9.4 Mn–O (2.16 to 2.18 Å) bonds per nm², for the two new faces together.", "With a U, the d or f electrons at a face may have several states, and no other was sought.", "The slab is bare and stoichiometric. A learned potential (PET-OMat) chose its cut and starting positions, from which r²SCAN+U relaxed it, with its middle held. A reconstruction may have been missed.", "The values leave out spin–orbit coupling.", "The remaining notes are on the crystal's structure and ground state.", "In our tests on oxides of divalent Mn or Ni, the gap in r²SCAN with a U was mostly too narrow, by up to 1.8 eV.", "r²SCAN+U can choose the wrong magnetic order, or give one to a crystal that really has none."], "caution": "Some of these results are doubtful; see the notes after them.", "structure": {"cell": {"a": 5.446, "b": 5.668, "c": 9.487, "beta": 124.69}, "sites": [["Ca", "4e", 0.2319, 0.0572, 0.7468], ["Mn", "2a", 0, 0, 0], ["W", "2d", 0.5, 0, 0.5], ["O", "4e", 0.1656, 0.1862, 0.4521], ["O", "4e", 0.2611, 0.7186, 0.4415], ["O", "4e", 0.3673, 0.0386, 0.2651]], "relaxed_in": "r²SCAN+U (U = 1.7 eV on Mn and 3 eV on W)", "starting_structure": "a calculated one from the Materials Project", "slab": {"atoms": 120, "thickness_A": 17.0, "surface_cell": {"a": 9.49, "b": 9.54, "gamma": 69.8}}}, "values": {"surface_energy_J_per_m2": 1.07, "ionisation_energy_eV": 5.5, "electron_affinity_eV": 3.24, "ionisation_energy_hse06_eV": 6.1, "electron_affinity_hse06_eV": 3.03, "gap_at_face_eV": 2.01, "filled_surface_states_above_valence_top_eV": 0.26, "tensile_surface_stress_averaged_over_directions_N_per_m": 0.5, "outer_atoms_move_out_from_slab_middle_A": {"O": -0.13}, "moment_within_spheres_of_topmost_atoms_μB": {"Mn": 3.97}, "their_moment_within_spheres_in_the_crystal_μB": {"Mn": 4.2}}, "ground_state": {"method": "r²SCAN+U", "program": "dft", "energy_above_hull_meV_per_atom": 0, "magnetic_order": "antiferromagnetic"}, "notes_on_the_results": {"notes": ["The surface stress isn't converged with thickness: a thinner slab gives 0.2 N/m.", "The remaining notes are on the crystal's structure and ground state.", "Learned potentials relaxed some other structures of this formula and put them higher, and DFT didn't calculate them, so one may still be lower."]}, "run_times": {"this_property": ["The learned potential PET-OMat, first guess at the structure, which DFT may not use (40 atoms): 15 s on 4 vCPUs (AMD EPYC).", "The learned potential PET-OMat, screening and relaxations of candidate slabs, 4 runs: from 1.9 min (at most 96 atoms, 1 face) to 12 min (at most 200 atoms, 9 faces) on 16 vCPUs (AMD EPYC), summing to 23 min.", "r²SCAN+U relaxation in a fixed cell, 2 runs (80 atoms, spin-polarised, cell with vacuum, 8 steps): 1.8 min (4 k-points) and 2.2 min (6 k-points) on 16 vCPUs.", "r²SCAN+U single point, 4 runs (spin-polarised): from 54 s (40 atoms, 32 k-points) to 5.4 min (80 atoms, 9 k-points, cell with vacuum) on 4 vCPUs, summing to 9.1 min.", "r²SCAN+U single point (80 atoms, 8 k-points, spin-polarised, cell with vacuum): 2.5 min on 16 vCPUs (Intel Xeon).", "r²SCAN+U relaxation in a fixed cell, 6 runs (spin-polarised, cell with vacuum): from 96 s (80 atoms, 6 k-points, 6 steps) to 3.5 min (120 atoms, 6 k-points, 7 steps) on 16 vCPUs (AMD EPYC), summing to 16 min.", "r²SCAN+U single point, 11 runs (spin-polarised, cell with vacuum): from 33 s (80 atoms, 4 k-points) to 2.9 min (120 atoms, 9 k-points) on 16 vCPUs (AMD EPYC), summing to 19 min.", "r²SCAN+U single point with band energies, 5 runs (spin-polarised): from 15 s (40 atoms, 18 k-points, bands at 1 k-point) to 8.0 min (120 atoms, 9 k-points, bands at 14 k-points, cell with vacuum) on 16 vCPUs (AMD EPYC), summing to 30 min.", "HSE06 single point with band energies (40 atoms, 18 k-points, bands at 6 k-points, spin-polarised): 2.1 min on 32 vCPUs (AMD EPYC).", "HSE06 single point, 4 runs (80 atoms, spin-polarised, cell with vacuum): from 5.0 min (4 k-points) to 7.1 min (6 k-points) on 16 vCPUs (AMD EPYC), summing to 24 min.", "Together these used 33 vCPU-hours.", "These runs were for 4 cuts of its faces together."]}}